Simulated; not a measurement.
{"formula": "CrO2", "space_group": "P4_2/mnm", "property": "each d shell's own U and V, and the gap and moments with them", "method": {"name": "linear response for U and V in r²SCAN, starting from the crystal as relaxed in r²SCAN+U (U = 1 eV on Cr)", "program": "dft", "settings": {"element": "Cr"}, "run_in": "r²SCAN+U+V", "in_general": "U, the repulsion within a d shell, and V, that with the ligands' p shells, come from their occupations' response to shifted levels, self-consistently in r²SCAN, on the ground state's structure and magnetic order. A U belongs to its functional and orbitals, here the 2+ ions'. Gaps missed measured ones by 0.4 eV on average in chlorides, bromides and chalcogenides, and 1 in oxides. MnF₂'s is over 3 eV too narrow. The DFT code calculates the states, their responses and each U and V. Our own scripts take means, gaps and orbitals' shares from its outputs, and the middle of any V that it gives only as a range."}, "caution": "Some of these results are doubtful; see the notes after them.", "structure": {"cell": {"a": 4.41, "c": 2.925}, "sites": [["Cr", "2a", 0, 0, 0], ["O", "4f", 0.3025, 0.3025, 0]], "relaxed_in": "r²SCAN+U (U = 1 eV on Cr)", "starting_structure": "a measured one from the Crystallography Open Database"}, "values": {"mean_U_by_linear_response_in_r²SCAN_in_eV": null, "mean_V_to_the_ligands_by_linear_response_in_r²SCAN_in_eV": null, "band_gap_by_r²SCAN+U+V_in_eV": null, "band_gap_by_r²SCAN+U_with_its_own_U_and_no_V_in_eV": null, "largest_moment_of_an_atom_by_r²SCAN+U+V_in_μB": null}, "notes_on_the_results": {"notes": ["Linear response in the DFT code, in r²SCAN, gives this crystal no U. With a first guess of U, 6.3 eV on Cr, the lowest state that was found in this cell has moments, and a gap of under 0.3 eV or none. In our tests the response of a magnetic metal seldom gave a sound U."], "on_the_method": {"caveats": ["In our tests the response of a magnetic metal seldom gave a sound U."]}}, "run_times": {"this_calculation": ["r²SCAN+U+V ground-state search (6 atoms, 64 k-points, spin-polarised): 9 s on 32 vCPUs (AMD EPYC)."]}}